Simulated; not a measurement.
{"formula": "Cu2ZnSnSe4", "space_group": "I-42m", "property": "the optical frequencies, with the atoms that move in each", "method": {"name": "lattice dynamics at Γ, starting from the crystal as relaxed in optB86b-vdW", "program": "VASP 6.6.1", "run_in": "optB86b-vdW", "as_run": ["VASP calculated the vibrations at Γ from displacements in optB86b-vdW, for the relaxed crystal."], "in_general": "The harmonic frequencies at the zone centre of the primitive cell are calculated in the ground state's own method and magnetic order, for a metal or an insulator. They leave out the longitudinal shift, anharmonicity and the rest of the zone, so they can't show that a crystal is stable. Against 15 or more crystals' measurements, r²SCAN's and HSE06's highest frequency was typically 2 or 3% off, more if soft. Our DFT code gives the force constants, or VASP the forces on displaced atoms, from which our own scripts take them. The scripts impose the crystal's symmetry and the acoustic sum rule, and find the modes."}, "notes": ["VASP calculated the vibrations at Γ from displacements in optB86b-vdW, for the relaxed crystal."], "values": {"lowest_optical_vibration_at_Γ_in_cm⁻¹": 51, "highest_vibration_at_Γ_without_the_longitudinal_shift_in_cm⁻¹": 218}, "structure": {"cell": {"a": 5.719, "c": 11.449}, "sites": [["Cu", "4d", 0, 0.5, 0.25], ["Zn", "2a", 0, 0, 0], ["Sn", "2b", 0, 0, 0.5], ["Se", "8i", 0.2399, 0.2399, 0.1354]], "relaxed_in": "optB86b-vdW", "starting_structure": "a calculated one from the Materials Project"}, "notes_on_the_results": {"notes": ["Optical vibrations at Γ in cm⁻¹, each with the element that has the largest share of its kinetic energy: 51 (×2, 38% Se), 59 (72% Cu), 73 (34% Sn), 79 (×2, 38% Se), 146 (79% Cu), 150 (×2, 60% Cu), 166 (100% Se), 171 (100% Se), 180 (100% Se), 183 (×2, 49% Se), 194 (×2, 62% Se), 201 (72% Se), 207 (×2, 60% Se), 214 (50% Zn), 218 (57% Se).", "Each element's frequency in cm⁻¹, if one of its atoms moved in every primitive cell, all in step, with the other atoms held, as a root mean square over sites and directions: Cu 131, Zn 147, Sn 146 and Se 161. The root mean square of all the frequencies at Γ, with the three acoustic ones as zero, is 150 cm⁻¹."], "on_the_method": {"caveats": ["This is the stannite ordering. Neutron studies find the kesterite ordering, with Cu and Zn partly mixed."]}}, "run_times": {"this_calculation": ["VASP, optB86b-vdW forces in one displaced cell for Γ phonons, 10 runs (8 atoms, 432 k-points): 2.2 to 7.9 min each on 16 vCPUs, summing to 50 min."]}}